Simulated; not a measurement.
{"film": "amorphous In–Ga–Zn oxide (In:Ga:Zn = 1:1:2)", "defect": "one added H", "method": "Plane-wave PAW DFT in VASP 6.6.1, with the potentials In_d, Ga_d_GW, Zn, O and H, at 450 eV, in a periodic amorphous cell of about 72 metal atoms, made self-consistent at the one k-point (¼, ¼, ¼). Each run begins with a rough one in PBEsol, which in a charged cell gives a BRMIX warning, as it starts from neutral atoms. Every run is a single point at a structure that r²SCAN relaxed in our DFT code, in a cell that a learned potential had quenched. A defect's structure is a minimum from a search about one site. It needn't be the lowest there, nor its charge the stable one. The cell has one defect for about 100 O, and a uniform background cancels any charge. Its O are matched to the perfect film's by the least movement, which also names any vacant site, and a distance from the defect is from the nearest of that site and its H. r²SCAN and LAK are meta-GGAs, and HSE06 is a screened hybrid. A shift is a core electron's binding energy, as XPS sees it, less its element's mean in the perfect cell. An initial-state shift has no hole, and is that of the depth of r²SCAN's 1s level, for the metals too. A shift with the hole comes from the cost in total energy of taking an electron from one atom's O 1s, In 3d, Ga 2p or Zn 2p shell and out of the cell, while the valence electrons relax, without spin, and the atoms and the other core electrons are held. That cost less the 1s level's depth is set against its mean over eight O, or two atoms of that metal, drawn at random from the perfect cell, and the difference is added to the initial-state shift. A defect's cell is aligned with the perfect one on the levels of the half of the atoms that lie furthest from the defect. The atoms described are any hydroxyl's O, the nearest metal to any H on metal and, where electrons are trapped, the nearby metal or pair of metals whose spheres gain most s electrons in r²SCAN. Beside an H, those must also match the metals that hold the electrons in our DFT code. If that leaves no O or no metal, the most changed one is added, which is that within 4 Å whose 1s level the defect moves most, up or down. In, Ga and Zn count as bonded to O within 2.65, 2.35 and 2.5 Å, and to H within 2.45, 2.2 and 2.25, and H to O within 1.3.", "film's_making": "The film is modelled by 8 cubic, periodic and stoichiometric cells of 162 atoms, with no surface and no hydrogen of their own. A learned potential cooled each from a melt, at 30 K/ps from 1,900 to 700 K, at no pressure. Most compositions were cooled more slowly, but those like this one then tend to crystallise. r²SCAN relaxed the cells to zero pressure, though a cube keeps a shear stress of about 1 GPa, and aged them: it put a vacancy (neutral, and +2) or a proton at each O, or a hydride beside each metal atom, relaxed, undid that and relaxed again, and kept any form that was over 0.04 eV lower with no O–O or metal–metal bond. A wider search can still find lower ones. A sputtered or ALD film isn't made so, and its structure may differ.", "known_errors": "An initial-state shift can have the wrong sign beside a defect: in our first 450 or so defects, r²SCAN's hole added 0.4 to 1.0 eV at a hydroxyl, and took 0.3 to 1.0 eV from a metal with trapped electrons, 0.2 ± 0.1 from a hydride's metal and 0.1 ± 0.2 from an O beside a vacancy. Beside a charged defect that was alone, with no free carriers, the shifts would be roughly 0.2 eV higher for each positive charge and lower for each negative one, which can be 100% of them, and that isn't added. The few drawn atoms leave the zero of the shifts with a hole unsure by about 0.04 eV, or 8% of a shift of 0.5 eV. In five defects' cells, a cutoff of 600 eV or four k-points moved r²SCAN's shifts by at most 0.01 eV, or 2% of their mean size. Between gases, such shifts were within about 5% of those of PySCF with all electrons, though each metal had only two or three gases. No larger cell was tried, and no second code has repeated a film.", "lab_check": "Against hydroxyls' measured O 1s shifts in eight crystalline hydroxides and oxyhydroxides, r²SCAN's were 14% (0.16 eV) off on average, mostly too small, which passes our bar of 25%. LAK's and HSE06's were 12% off. In amorphous InGaZnO₄, ZnGa₂O₄ and ZnAl₂O₄, seven separations of O 1s from a metal's line, less the same in that metal's own oxide, were 92% (0.23 eV) off in r²SCAN, which misses that bar, though the sources themselves scatter by 0.1 to 0.3 eV. The shifts of metal–metal bonds in GaSe and InSe had the right sign and were 33% too small, but are too few for a test. No shift at a vacancy or a hydride was checked.", "series": "XPS shifts: added H atoms in amorphous In–Ga–Zn oxide (In:Ga:Zn = 1:1:2)", "cell": {"name": "cell 8, site 133", "atoms_with_no_defect": "In18 Ga18 Zn36 O90", "side_Å": 12.73, "film's_density_g/cm³": 5.67}, "charge": "−1", "hydrogen_is": "H on metal", "atoms_within_4_Å_of_the_defect_or_described_below,_by_their_numbers_in_this_cell,_xyz_in_Å": "H 162: 0.00 0.00 0.00; Zn 42: -0.57 -0.67 1.52; Zn 47: 1.76 -0.11 0.16; Zn 65: 0.55 -1.43 -1.95; O 122: -2.21 0.49 1.08; O 133: 1.66 0.22 -1.89; O 81: 1.36 -0.48 2.14; Zn 45: -1.77 2.00 -0.11; O 102: 1.63 -2.20 -0.49; O 73: 0.10 2.81 -0.40; O 128: -0.89 -2.60 0.98; O 93: -1.66 1.34 -2.04; In 8: 0.40 1.86 -2.34; O 156: -1.30 -1.68 -2.29; O 112: 2.52 1.67 0.87; Zn 38: -2.61 -0.38 -1.80; Ga 25: 0.84 -3.32 0.78; Zn 50: 1.82 1.31 2.77; Ga 24: 1.91 3.13 -0.06; O 149: -1.15 -1.21 3.52; In 16: -2.03 -3.25 -0.77; O 141: -3.48 -1.76 -0.68", "about_this_form": ["This form came from a search for H on metal, which usually isn't the lowest at this charge: in r²SCAN a hydroxyl beside a metal–metal bond is often lower."], "atoms": [{"line": "O 1s of atom 81", "is": "the most changed O within 4 Å", "neighbours_(and_how_many_O_each_metal_has)": "Zn at 1.91 Å (4 O), Zn at 1.96 Å (5 O), Zn at 2.03 Å (4 O), Zn at 2.05 Å (4 O)", "from_the_defect_Å": 2.58, "in_the_perfect_film": "Zn at 1.95 Å (4 O), Zn at 1.98 Å (4 O), Zn at 2.00 Å (5 O), Zn at 2.03 Å (5 O)", "moved_from_there_Å": 0.18, "initial-state_shift_in_r²SCAN_eV": -0.28, "of_which_the_change_from_the_perfect_film_eV": -0.55, "shift_with_the_hole_eV": {"r²SCAN": -0.31, "LAK": -0.35, "HSE06": -0.37}}, {"line": "Zn 2p of atom 42", "is": "the nearest metal to an H on metal", "neighbours": "O at 2.03, 2.03, 2.05 and 2.15 Å; H at 1.76 Å; nearest metal Zn at 2.75 Å", "from_the_defect_Å": 1.76, "in_the_perfect_film": "O at 1.95, 1.97, 1.98 and 2.03 Å; nearest metal Zn at 2.93 Å", "moved_from_there_Å": 0.23, "initial-state_shift_in_r²SCAN_eV": 0.07, "of_which_the_change_from_the_perfect_film_eV": -0.11, "shift_with_the_hole_eV": {"r²SCAN": -0.23, "LAK": -0.28, "HSE06": -0.28}}], "other_atoms_within_4_Å": {"columns": "the atom (and its neighbours), its distance from the defect in Å, its initial-state shift in r²SCAN, and the change in that from the perfect film, in eV", "rows": ["Zn 47 (4 O and 1 H, was 5 O) 1.77 0.18 -0.22", "Zn 65 (4 O) 2.48 -0.02 -0.15", "O 122 (InZn3) 2.50 0.21 -0.32", "O 133 (In2Zn2) 2.52 -0.17 -0.17", "Zn 45 (4 O) 2.67 0.30 -0.11", "O 102 (GaZn3) 2.78 0.27 -0.18", "O 73 (InGaZn2) 2.84 0.09 -0.09", "O 128 (In2GaZn) 2.92 0.12 0.01", "O 93 (InZn3) 2.95 0.12 -0.04", "In 8 (6 O) 3.02 0.16 -0.01", "O 156 (In2Zn2) 3.13 -0.15 -0.10", "O 112 (InGaZn2) 3.15 0.26 -0.04", "Zn 38 (4 O) 3.20 0.15 -0.05", "Ga 25 (4 O) 3.52 -0.18 0.01", "Zn 50 (5 O) 3.57 -0.10 -0.10", "Ga 24 (4 O) 3.67 -0.09 -0.02", "O 149 (InGaZn) 3.90 0.03 -0.07", "In 16 (5 O) 3.91 -0.06 0.03", "O 141 (In2Zn2) 3.96 -0.11 -0.10"]}, "initial-state_shifts_in_r²SCAN_of_the_cell's_90_O": {"mean_change_from_the_perfect_film_of_the_11_within_4_Å_eV": -0.15, "greatest_eV": {"here": 0.76, "at_the_same_sites_in_the_perfect_film": 0.78}, "number_over_+0.8_eV": {"here": 0, "at_the_same_sites_in_the_perfect_film": 0}}, "rough_addition_to_the_shifts_beside_the_defect_if_it_were_alone,_with_no_background_or_free_carriers,_as_a_point_charge_in_the_film's_calculated_static_permittivity_eV": -0.23, "mean_seconds_for_one_hole_on_16_vCPUs,_with_the_last_two_starting_from_r²SCAN's_orbitals": {"the start in PBEsol": 249, "r²SCAN": 392, "LAK": 422, "HSE06": 2592}, "run_times": ["r²SCAN ground state, with core levels and field gradients, in VASP, 2 runs (162 to 163 atoms): 665 to 724 s each on 16 vCPUs (AMD EPYC).", "single points with a core hole in r²SCAN, then LAK, then HSE06, in VASP, 2 runs (163 atoms): 3,597 to 3,715 s each on 16 vCPUs (AMD EPYC).", "LAK ground state, with core levels and field gradients, in VASP (163 atoms): 756 s on 16 vCPUs (AMD EPYC).", "HSE06 ground state, with core levels and field gradients, in VASP (163 atoms): 3,232 s on 16 vCPUs (Intel Xeon)."]}